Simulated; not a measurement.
{"step": "Ir(cyclo[C(CHCH3)CHCHCHCH])(CO)2* → Ir(CO)2* + cyclo[C(CHCH3)CHCHCHCH]*", "face": "Ir(111)", "about": "Part of a network of reactions for the thermal atomic layer deposition of Ir on itself. The slab was cut from the crystal at rev-vdW-DF2's lattice (a = 3.859 Å), and is 11.1 Å thick, with its lowest 67% of atoms held. In rev-vdW-DF2's tests of this slab with Cl, CO and an adatom, a finer k-mesh than the energies' moved an energy of adsorption by up to 0.02 eV (1.0%), a wider cell (where the site was the same) by 0.05 eV (2.3%), and more held layers by 0.06 eV (2.9%), where the percentages are of those energies' mean size.", "method": "Plane-wave PAW DFT in our DFT code. rev-vdW-DF2 made the structures and vibrations, from starts that learned potentials proposed, and r²SCAN+rVV10, optB88-vdW and RPBE are single points on those structures. optB88-vdW is close kin to rev-vdW-DF2, so their agreement shows little, and RPBE has no dispersion, so it binds large fragments too weakly. A star marks what is adsorbed. Each fragment is alone in its cell on a clean face, where a film that grows is crowded and rough. Energies are electronic, with no zero-point energy unless they say so. The slab is Ir150, with its lowest 100 atoms held, in a cell of 1.61 nm² by 30 Å, with a dipole correction. Its k-mesh is 2×2 shifted for structures and 3×3 shifted for energies, which are extrapolated from a Gaussian smearing of 0.2 eV. Each energy had a search for lower electronic states. rev-vdW-DF2's also tested for a magnet, and the other methods have spin only where it found one. Wavenumbers are with the slab held still, so by the reduced mass the stretch of a bond to one of its atoms is too low, by up to about half where that atom is much the lighter. Reactants and products are each at their lowest found, and apart, from runs that aren't among those timed here. Atoms count as bonded within 1.22 times the sum of their covalent radii plus 0.1 Å, and hollows of different stacking aren't told apart.", "search": "The learned potential PET-MAD began 32 scans, and refined the lowest, which it also tried at 24 other places. Another learned potential climbed from 32 copies of the lowest tops. DFT tried 4 of the lowest paths, and a lower one may exist. Moves between sites and conformers are taken to be faster than the step. One calculator jumped between all these structures, which is the likely cause of any warning on its trajectory's energy.", "known_errors": ["Against 15 barriers of small molecules on Ru, Rh, Ir and NiAl, derived from measurements (three are those of functionals that match molecular beams, one of them RPBE), the mean absolute error was 0.41 eV (46% of the mean size) in rev-vdW-DF2, 0.50 (55%) in r²SCAN+rVV10, 0.35 (39%) in optB88-vdW and 0.16 (18%) in RPBE. On average rev-vdW-DF2 put the 7 from the gas 0.56 eV (77%) too low, the 5 splittings on the surface 0.29 eV (31%) too low and the 3 recombinations 0.28 eV (22%) too high. In rev-vdW-DF2, 29 differences between them of over 0.2 eV (0.87 on average) were 58% off, and 86% had the right sign. So rev-vdW-DF2 missed our pass mark (0.2 eV and 25%, with differences under 50% off and 85% right in sign). RPBE met it. Trends between faces are barely tested. No measured case had a halogen, a precursor or a large ligand, or was on Mo or a silicide.", "In all 26 whole reactions that were checked against tabulated enthalpies (of metal halides, carbonyls and RuO₄), all four methods put the way from the gaseous precursor to the film too far uphill, by a mean 1.6 to 1.9 eV a molecule (47% to 57% of the mean size). Their spread doesn't show this error, and how it's shared among the steps is unknown.", "A random 162 steps were searched again on PET-MAD alone, about three times as hard and from another seed. In rev-vdW-DF2 its top was over 0.1 eV lower (about 14% of a typical barrier) in 24, and that much higher in 11. Only 10 of the lower ones were converged saddles that lead to the products, and those were at most 0.5 eV lower.", "As a test of the program alone, VASP made r²SCAN+rVV10 single points on the same structures for 1099 steps of smaller fragments without spin. Its barriers differed from our DFT code's by a mean 0.004 eV (0.6% of their mean size), and by at most 0.03."], "outcome": "The top is a saddle that was converged on DFT's forces, with a negative curvature along its mode. DFT relaxations from its two sides gave the structures before and after it. Those could stop at 0.05 eV/Å, so either may be a shelf and no true minimum.", "top_above_the_reactants_eV": {"rev-vdW-DF2": 0.65, "r²SCAN+rVV10": 0.68, "optB88-vdW": 0.65, "RPBE": 0.69, "range": "0.04 eV, 6% of their mean size (0.03 eV without RPBE)"}, "reaction_energy_eV": {"rev-vdW-DF2": -0.12, "r²SCAN+rVV10": -0.08, "optB88-vdW": -0.18, "RPBE": -0.4, "range": "0.32 eV, 164% of their mean size (0.10 eV without RPBE)", "signs": "agree"}, "rates": {"about": "By transition-state theory, at kT/h over the highest in free energy of the top and the two sides, with no tunnelling, diffusion or count of equivalent paths. Where two fragments meet, a constant is per site, and is to be multiplied by both coverages. The adsorbate's atoms vibrate harmonically on a rigid slab, with imaginary modes and those under 50 cm⁻¹ raised to that, which understates the entropy of what is loosely bound.", "°C": [200, 300, 400], "forward": {"rev-vdW-DF2_zero_point_change_to_the_top_eV": -0.07, "rev-vdW-DF2_prefactor_over_the_top_at_300_°C_per_s": "6.3e+12", "log10_rate_constant_per_s": {"rev-vdW-DF2": [6.6, 7.7, 8.5], "r²SCAN+rVV10": [6.2, 7.4, 8.2], "optB88-vdW": [6.5, 7.7, 8.5], "RPBE": [6.1, 7.3, 8.2], "range": [0.5, 0.4, 0.3], "range_without_RPBE": [0.4, 0.3, 0.3]}}, "backward": {"rev-vdW-DF2_zero_point_change_to_the_top_eV": -0.07, "rev-vdW-DF2_prefactor_over_the_top_at_300_°C_per_s": "6.1e+11", "log10_rate_constant_per_s": {"rev-vdW-DF2": [4.3, 5.6, 6.5], "r²SCAN+rVV10": [4.4, 5.7, 6.6], "optB88-vdW": [3.6, 5.1, 6.1], "RPBE": [0.9, 2.8, 4.1], "range": [3.5, 2.9, 2.5], "range_without_RPBE": [0.8, 0.6, 0.5]}}}, "in_rev-vdW-DF2": {"apart": {"Ir(cyclo[C(CHCH3)CHCHCHCH])(CO)2*": "Ir to 3 Ir; C to 1 Ir (×5)", "Ir(CO)2*": "Ir to 3 Ir", "cyclo[C(CHCH3)CHCHCHCH]*": "C to 1 Ir (×5)"}, "along_the_path": {"before": {"eV_against_the_top_on_the_structures_mesh": -0.1, "parting_Ir1–C6_Å": 2.41, "bonded": "Ir to 3 Ir; C to 1 Ir (×7)"}, "top": {"eV_against_the_top_on_the_structures_mesh": 0.0, "parting_Ir1–C6_Å": 2.78, "bonded": "Ir to 2 Ir; C to 1 Ir (×7)"}, "after": {"eV_against_the_top_on_the_structures_mesh": -0.79, "parting_Ir1–C6_Å": 3.69, "bonded": "Ir to 3 Ir; C to 1 Ir (×6)"}}, "at_the_top": {"bonds_to_the_slab_Å": {"Ir1–Ir(s)": [2.53, 2.74], "C6–Ir(s)": [2.15], "C8–Ir(s)": [2.49], "C9–Ir(s)": [2.12], "C11–Ir(s)": [2.22], "C13–Ir(s)": [2.23], "C15–Ir(s)": [2.16], "C19–Ir(s)": [2.01]}, "own_bonds_Å": {"C2–C6": 1.51, "Ir1–H7": 1.96, "C6–H7": 1.16, "C6–C8": 1.47, "C8–C9": 1.48, "C9–C11": 1.49, "C11–C13": 1.43, "C8–C15": 1.45, "C13–C15": 1.49, "Ir1–C17": 1.84, "C17–O18": 1.16, "Ir1–C19": 2.0, "C19–O20": 1.19}, "bader_charge_e": -0.28, "bader_charges_e": {"Ir1": 0.29, "C2": 0.03, "C6": -0.1, "C8": -0.05, "C9": -0.1, "C11": -0.08, "C13": -0.08, "C15": -0.1, "C17": 0.91, "O18": -1.09, "C19": 0.81, "O20": -1.08}, "work_function_eV": {"clean": 5.75, "with_it": 5.11}, "d_band_centre_of_the_bonded_atoms_when_clean_eV": -2.13, "largest_move_of_a_slab_atom_Å": 0.23, "wavenumbers_cm-1": "46i 42 47 63 83 103 130 134 143 215 219 225 271 328 351 367 401 403 414 453 464 466 477 526 592 610 644 751 807 825 838 879 906 932 947 951 977 1019 1041 1076 1146 1197 1223 1256 1288 1330 1348 1372 1398 1417 1772 1971 2209 2840 2938 3009 3023 3078 3091 3102", "structure_Å": "Ir1 0.00 0.00 2.22; C2 -3.65 0.73 3.00; H3 -3.72 1.08 4.05; H4 -3.60 -0.37 3.00; H5 -4.59 1.01 2.49; C6 -2.44 1.32 2.32; H7 -1.52 1.02 2.94; C8 -2.37 2.78 2.17; C9 -1.11 3.55 2.11; H10 -0.25 3.18 2.68; C11 -1.49 4.99 2.22; H12 -0.82 5.73 2.66; C13 -2.92 5.09 2.23; H14 -3.48 5.91 2.69; C15 -3.49 3.71 2.16; H16 -4.44 3.47 2.64; C17 1.38 0.03 3.45; O18 2.29 -0.01 4.17; C19 -0.74 -1.86 2.12; O20 -1.00 -2.63 2.99; Ir(s) -0.85 -1.57 0.14; Ir(s) 0.63 0.93 -0.04; Ir(s) -2.19 0.87 0.23; Ir(s) -3.59 3.27 0.05; Ir(s) -0.76 3.28 0.03; Ir(s) -2.18 5.64 0.20"}}, "notes": ["Whatever has over nine atoms other than H is in a wider cell than the rest. Each energy is taken against its own cell's clean slab."], "doubts": ["Some of these results are doubtful; see the notes after them."], "notes_on_the_results": {"doubts": ["Ir(cyclo[C(CHCH3)CHCHCHCH])(CO)2* has a ring that lies on the slab, and holds its Ir by only one carbon, so it's well on the way to splitting."]}, "run_times": ["a search for a fragment's poses with the learned potential PET-MAD (170 atoms): 2,653 s on 16 vCPUs (AMD EPYC).", "a search for a step's saddles with the learned potential PET-MAD (170 atoms): 4,119 s on 16 vCPUs (AMD EPYC).", "rev-vdW-DF2 search for a saddle and its ends in our DFT code, with the learned potential PET-MAD choosing the steps, 2 runs (170 atoms): 3,001 to 3,831 s each on 16 vCPUs (AMD EPYC).", "rev-vdW-DF2 relaxation of a slab in our DFT code (150 atoms): 177 s on 16 vCPUs (AMD EPYC).", "a run of our DFT code that needed more memory, 2 runs (150 to 170 atoms): 260 to 421 s each on 16 vCPUs (AMD EPYC).", "rev-vdW-DF2 single point on a slab in our DFT code, with a search for lower electronic states, 2 runs (150 to 170 atoms): 962 to 977 s each on 32 vCPUs (AMD EPYC).", "r²SCAN+rVV10 single point on a slab in our DFT code, with a search for lower electronic states, 2 runs (150 to 170 atoms): 475 to 1,035 s each on 16 vCPUs (AMD EPYC).", "optB88-vdW single point on a slab in our DFT code, with a search for lower electronic states, 2 runs (150 to 170 atoms): 189 to 419 s each on 16 vCPUs (AMD EPYC).", "RPBE single point on a slab in our DFT code, with a search for lower electronic states, 2 runs (150 to 170 atoms): 123 to 345 s each on 16 vCPUs (AMD EPYC).", "rev-vdW-DF2 single point on a slab in our DFT code, with a search for lower electronic states (150 atoms): 111 s on 16 vCPUs (AMD EPYC).", "searches for saddles and their ends with a learned potential, and not DFT (170 atoms): 28 s on one shared H100.", "rev-vdW-DF2 force constants of an adsorbate by finite differences in our DFT code, 4 runs (170 atoms): 2,435 to 2,732 s each on 16 vCPUs (AMD EPYC)."]}